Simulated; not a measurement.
{"formula": "LaRhPtIn2", "space_group": "P4/nmm", "property": "plasma frequency and Fermi velocity", "method": {"name": "r²SCAN", "program": "The DFT code and BoltzTraP2 26.3.1", "known_error": "In our tests on 28 metals, its plasma frequencies missed the measured ones by 13% in the median and were mostly too high, most of all in the magnets Fe and FeSn, at 1.7 and 2.6 times the measured."}, "notes": ["BoltzTraP2 interpolated the bands from 594 irreducible k-points. The sums over the Fermi surface are at 300 K, without spin–orbit coupling. The plasma frequency is Drude's, unscreened. All electrons are taken to have one mean free path λ, which isn't calculated. Correlations that make electrons heavier are left out."], "values": {"plasma_frequency_eV": 3.88, "rms_fermi_velocity_1e5_m_per_s": 4.87, "resistivity_times_mean_free_path_1e-16_ohm_m2": 17.4, "lowest_plasma_frequency_eV": 3.23, "highest_plasma_frequency_eV": 4.17, "resistivity_times_mean_free_path_along_best_axis_1e-16_ohm_m2": 14.7, "resistivity_times_mean_free_path_along_worst_axis_1e-16_ohm_m2": 27.7}, "structure": {"origin_choice": 2, "cell": {"a": 4.571, "c": 10.744}, "sites": [["La", "2c", 0.25, 0.25, 0.2336], ["Rh", "2a", 0.75, 0.25, 0], ["Pt", "2c", 0.25, 0.25, 0.6366], ["In", "2b", 0.75, 0.25, 0.5], ["In", "2c", 0.25, 0.25, 0.8801]], "relaxed_in": "r²SCAN", "starting_structure": "a calculated one from the Open Quantum Materials Database"}, "ground_state": {"method": "r²SCAN", "program": "dft", "energy_above_hull_meV_per_atom": 77, "magnetic_order": "none"}, "notes_on_the_results": {"notes": ["The plasma frequency is 4.17 eV in the ab plane and 3.23 along c, with a root mean square of 3.88. On their own k-mesh, these sums have 0.55 states per eV and atom at the Fermi level.", "The resistivity times λ is 14.7 × 10⁻¹⁶ Ω m² in the ab plane and 27.7 along c, with a harmonic mean of 17.4."]}, "run_times": {"this_property": ["r²SCAN single point with band energies (10 atoms, 196 k-points, bands at 40 k-points): 21 s on 4 vCPUs (Intel Xeon).", "r²SCAN single point with band energies, 6 runs (10 atoms, 196 k-points): from 11 s (bands at 105 k-points) to 21 s (bands at 594 k-points) on 16 vCPUs, summing to 94 s.", "BoltzTraP2, band interpolation and Boltzmann transport, 4 runs (10 atoms, 11 bands): from 3 s (40 irreducible k-points) to 10 s (594 irreducible k-points) on 4 vCPUs (AMD EPYC), summing to 24 s.", "Together these used 28 vCPU-minutes."]}}